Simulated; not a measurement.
{"formula": "YNi2PaO6", "space_group": "P2_1/c", "property": "electric field gradients and quadrupole couplings", "method": {"name": "r²SCAN+U (U = 2.4 eV on Ni)", "program": "our DFT code", "known_error": "In our tests on 74 crystals, none a known magnet or with a U, 83 quadrupole couplings lay typically 10% from the measured ones, but small ones can be far off, and in four salts with nearly degenerate d orbitals Fe's Mössbauer splittings were mostly 1.6 to 3 times too large."}, "notes": ["The gradients are for atoms at rest. Vzz is the tensor's principal value of largest size. A coupling is the size of eQVzz/h, for the isotope's tabulated quadrupole moment Q (Stone, IAEA, INDC(NDS)-0833, 2021). A site's number counts its element's sites in the structure's order.", "Spin–orbit coupling is left out, which can move the gradients at and beside Pa. In our tests it moved some heavy elements' by next to nothing, and Bi's in Bi₂Se₃ by over half.", "The gradient at Ni is less sure than the known error says. In our repeats of gradients over 0.3 × 10²¹ V/m² that passed our other checks, our DFT code's and VASP's sizes differed by over a quarter at 17 of 48 sites of Ni and 12 of 44 of Ir, against 4% of all others.", "The gradients are those of the magnetic state, whose order, uneven filling of the orbitals or slight distortion can give a site a gradient or an asymmetry that the structure's symmetry forbids. Where it makes a site's atoms differ, the largest is given. An NQR line leaves out the hyperfine field of that order, which would split it.", "The remaining notes are on the crystal's structure and ground state.", "Few compounds of Pa have been made, so a missing competing phase is likelier than usual.", "In our tests on oxides of divalent Mn or Ni, the gap in r²SCAN with a U was mostly too narrow, by up to 1.8 eV.", "r²SCAN+U can choose the wrong magnetic order, or give one to a crystal that really has none."], "caution": "The crystal's structure or ground state is in some doubt; see the notes after the results.", "values": {"sites": {"Y": {"Vzz_1e21_V_per_m2": 9.9, "asymmetry": 0.53}, "Ni": {"Vzz_1e21_V_per_m2": 3.78, "asymmetry": 0.12, "isotope": "61Ni", "quadrupole_coupling_size_MHz": 14.8, "highest_NQR_line_MHz": 7.41}, "Pa": {"Vzz_1e21_V_per_m2": null}, "O1": {"Vzz_1e21_V_per_m2": 4.76, "asymmetry": 0.11, "Vzz_axis": "at 20° to its shortest bond (to Ni)", "isotope": "17O", "quadrupole_coupling_size_MHz": 2.94, "highest_NQR_line_MHz": 0.881}, "O2": {"Vzz_1e21_V_per_m2": 3.4, "asymmetry": 0.25, "Vzz_axis": "towards a neighbouring Ni", "isotope": "17O", "quadrupole_coupling_size_MHz": 2.1, "highest_NQR_line_MHz": 0.623}, "O3": {"Vzz_1e21_V_per_m2": 3.79, "asymmetry": 0.06, "Vzz_axis": "towards a neighbouring Ni", "isotope": "17O", "quadrupole_coupling_size_MHz": 2.35, "highest_NQR_line_MHz": 0.704}}}, "structure": {"cell": {"a": 5.481, "b": 5.587, "c": 9.873, "beta": 123.13}, "sites": [["Y", "2a", 0, 0, 0], ["Ni", "4e", 0.2322, 0.0228, 0.7482], ["Pa", "2d", 0.5, 0, 0.5], ["O", "4e", 0.1051, 0.127, 0.2527], ["O", "4e", 0.2452, 0.6575, 0.0811], ["O", "4e", 0.4375, 0.1711, 0.0856]], "relaxed_in": "r²SCAN+U (U = 2.4 eV on Ni)", "starting_structure": "a calculated one from the Alexandria database"}, "ground_state": {"method": "r²SCAN+U", "program": "our DFT code", "energy_above_hull_meV_per_atom": 267, "magnetic_order": "antiferromagnetic"}, "notes_on_the_results": {"notes": ["In 10²¹ V/m², Vzz comes out as +53.4 (asymmetry 0.26) at Pa. That isn't given as a value, since the f shell may be partly filled, and this calculation can't be relied on for which of its orbitals are filled.", "By Löwdin's projections, O1's p orbital along the axis of Vzz holds 1.65 electrons, and the two across it 1.70 each on average; O2's p orbital along the axis of Vzz holds 1.62 electrons, and the two across it 1.67 each on average; O3's p orbital along the axis of Vzz holds 1.62 electrons, and the two across it 1.67 each on average. These counts move charge from anions to cations, so they compare only between sites with like neighbours, and to about 0.03 electron. In our tests an imbalance of under 0.2 electron followed the gradient poorly.", "The remaining notes are on the crystal's structure and ground state.", "The electrons with a U may settle in several states, and this is the lowest that a search found in this cell."]}, "run_times": {"this_property": ["Our DFT code, r²SCAN+U single point with electric field gradients (20 atoms, 150 k-points, spin-polarised): 83 s on 16 vCPUs (Intel Xeon).", "Our DFT code, r²SCAN+U single point (20 atoms, 150 k-points, spin-polarised): 1.7 min on 16 vCPUs (Intel Xeon).", "Together these used 49 vCPU-minutes."]}}